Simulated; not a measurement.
{"formula": "ScAu2Zn2", "space_group": "I4/mmm", "property": "orbital make-up of the electronic states", "method": {"name": "r²SCAN, with Löwdin's projections of the states", "program": "our DFT code", "known_error": "In our tests on 61 crystals, our DFT code and VASP agreed within 0.05 eV on a centre and 1 point on a share nine times in ten, but another choice of orbitals often changes a share by 10 to 60% of itself, and typically moves a centre by 0.1 eV, or by 0.3 for an early metal's d and 0.7 for a metal's p."}, "notes": ["Our DFT code projects the states on free atoms' orbitals, made orthogonal by Löwdin's method, and our own script averages over energy, so counts and shares are approximate.", "A shell's centre is the mean energy of the middle 80% of its filled states, over all its element's atoms, and its marks are the means around their 10% and 90% points. Its count includes its share of the bonds, so a formally empty shell has one too.", "In our tests against measurement (in arXiv:1505.05245 and arXiv:2007.11150), r²SCAN put the d states of Zn and Cd 1.6 to 3.2 eV too high.", "Energies are from the Fermi level, and states are counted down to −12 eV, or −17 for Sc 3d and Zn 3d. A shell may have gaps between its marks, so its centre is a mean and needn't be a level. Weight in a distant band can pull a mark far out, and the centre too.", "Densities of states are of both spins, and are converged to about 5%, except beside narrow peaks and in dips. Those at the Fermi level are averaged over about 0.1 eV, so beside a steep edge they take in its tail.", "The d shell of Sc is wide enough to take in part of the neighbours' states, so its weight in the filled states and at the Fermi level can be too high.", "These states are calculated without spin–orbit coupling, which would split Au 5d."], "caution": "Some of these results are doubtful; see the notes after them.", "structure": {"cell": {"a": 3.688, "c": 13.05}, "sites": [["Sc", "2a", 0, 0, 0], ["Au", "4e", 0, 0, 0.3959], ["Zn", "4d", 0, 0.5, 0.25]], "relaxed_in": "r²SCAN", "starting_structure": "a calculated one from the Open Quantum Materials Database"}, "values": {"filled_shells": {"Sc 3d": {"electrons_per_atom": 1.9, "centre_eV": -2.35, "lower_mark_eV": -6.0, "upper_mark_eV": -0.2}, "Au 5d": {"electrons_per_atom": 9.7, "centre_eV": -5.21, "lower_mark_eV": -6.7, "upper_mark_eV": -4.1}, "Zn 3d": {"electrons_per_atom": 10.0, "centre_eV": -7.7, "lower_mark_eV": -8.2, "upper_mark_eV": -6.7}}, "states_at_the_fermi_level_per_eV_per_atom": 0.37, "mean_states_per_eV_per_atom_in_ranges_from_the_fermi_level": {"−1.5 to 0 eV": 0.38, "−0.3 to 0 eV": 0.43, "0 to 0.3 eV": 0.37, "0 to 1.5 eV": 0.59}, "shares_at_the_fermi_level_percent": {"Sc 3d": 38, "Au 5d": 6, "Zn 3d": 1, "the rest": 56}, "states_at_the_fermi_level_per_eV_per_atom_of_its_element": {"Sc 3d": 0.69, "Au 5d": 0.052, "Zn 3d": 0.005}}, "ground_state": {"method": "r²SCAN", "program": "our DFT code", "energy_above_hull_meV_per_atom": 52, "magnetic_order": "none"}, "notes_on_the_results": {"notes": ["Within 1.5 eV of the Fermi level the density of states, per eV and atom and averaged over about 0.1 eV, is highest (1.02) at +1.40 eV. Within 1.5 eV of the Fermi level it is lowest (0.30) at −1.05 eV.", "The rest of the states lies in shells that aren't named, such as most elements' outer s, or in no orbital, as between the atoms. At the Fermi level it is so large that the named shells are a poor description. Most metals' empty p shells aren't projected on, so their neighbours' counts and shares take in part of that weight."]}, "run_times": {"this_property": ["Our DFT code, r²SCAN single point with density of states (5 atoms, 10×10×10 k-mesh, 19×19×19 k-mesh for the density of states): 12 s on 16 vCPUs (Intel Xeon)."]}}